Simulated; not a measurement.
{"material": "amorphous SiO₂/largely crystalline HfO₂ with an oxide layer of P", "family": "dipole layers between amorphous silica and largely crystalline hafnia", "design": {"dopant": "P", "codopant": null, "share": 50}, "added_cations_1e14_per_cm2": {"P": 7.26}, "method": "Learned potentials made this structure. NEP89 quenched the two films, and PET-MAD relaxed them, and then, with every mass set to 25 u, melted the middle of the stack at 5000 K, held it at 3200 K for 4.5 ps, cooled it to 1400 K in 9 ps and then to 100 K, and relaxed it. r²SCAN at 500 eV (PAW, Γ point, dipole correction) then relaxed it for up to 12 steps, towards 0.12 eV/Å. Atoms tagged 0 stayed where the potentials put them, and those tagged 2 moved as one body. The undoped stacks' and crystalline oxides' values were calculated beforehand in the DFT code, with the same PAW files. A threshold shift is the vacuum step of a blank, which is the same stack with a layer of HfO₂, less this stack's. In trials with P alone, no chain of bonds joined the silica to the hafnia in 3 of 16 cells. The shift of such a cell is that of two separate faces with the oxide between them, and not of a bonded gate stack.", "check_against_measurements": "This method missed its check: for six elements, differences between mean shifts were 0.32 V off, where 0.25 was allowed and predicting no change gives 0.44. That supports a large change's direction, and not its size. The other quantities are unchecked. No measured shift was compared for P.", "limits": "There is no silicon channel, gate metal or fixed charge, and the layer was put at the interface by hand. The potentials have no explicit long-range electrostatics. PET-MAD's energies favour large dipoles more than r²SCAN's do, so it probably exaggerates differences between layers. The slab's free faces can set its gap. The melt's height is fixed by an assumed volume for each oxide, which the added thickness mostly repeats.", "note": "This is one small glass. Its step scatters from glass to glass by 0.6 to 1.2 V, depending on the layer, so only the mean of many is a prediction. A state's shares are as the DFT code divides it among the atoms, and another division would give other shares.", "zero_of_the_shifts": "The blank only adds HfO₂ to HfO₂, which should shift nothing, yet its vacuum step lies 0.26 ± 0.05 V from that of the stack with no layer, for an unknown cause. So the zero of these shifts is unsure by about that much, and those from the blank were mostly more negative than the measured ones.", "threshold_shift_of_all_cells_V": {"mean": -0.386, "standard_error": 0.126, "cells": 123, "mean_from_the_stack_with_no_layer": -0.117}, "r2SCAN": {"vacuum_step_hafnia_less_silica_eV": -0.663, "slab_gap_eV": 4.254, "highest_filled_state_shares": {"O": 0.96, "Si": 0.0, "Hf": 0.04, "P": 0.0}, "lowest_empty_state_shares": {"O": 0.37, "Si": 0.0, "Hf": 0.61, "P": 0.02}, "threshold_shift_V": -0.221, "largest_force_left_eV_per_angstrom": 0.079, "dopants": {"P": {"effective_coordination_number": 3.86, "oxygen_bond_angstrom": 1.535, "share_of_its_oxygens_on_Si": 0.07, "share_of_its_oxygens_on_Hf": 0.87}}, "Si_O_Si_bridges": 47, "oxygens_on_one_Si": 2, "O_O_bonds": 0}, "structure_from_the_learned_potentials": {"cell_angstrom": [10.5, 10.5, 30.0], "elements": "O Si O O O O Si O O O Si O O Si O O Si Si Si O O Si O O O Si Si O Si O O O Si O O Si Si O O Si O Si O Si O O O O Si Si O O Si O O Si O O Si O O O O O O O Si O O O Si O O O Hf O O O O O Hf O O Hf O O Hf O O O Hf O O O Hf O O O Hf O Hf O O O O O O O O O O O Hf O O Hf Hf Hf O O Hf O O Hf Hf Hf Hf Hf Hf Hf O O O Hf Hf Hf O O O O O O Hf O P P O P O O O O O O P O O P O O O O O O O O O O P P O P", "tags": "0100100010110011011101001011001101001001100010000001001000010111011011111122122211121122122121122121112221121222221121222221212221111111211112121111111111111111111111111111", "positions_angstrom": [[7.891, 5.193, 6.197], [9.355, 1.723, 10.259], [6.822, 0.282, 7.927], [1.609, 0.13, 7.877], [1.712, 2.109, 10.092], [0.536, 1.276, 5.756], [8.693, 3.921, 6.861], [8.406, 7.182, 7.898], [3.318, 9.728, 11.545], [0.491, 7.145, 7.79], [8.906, 4.639, 9.972], [7.824, 1.721, 9.741], [2.058, 3.404, 5.247], [9.74, 7.282, 8.837], [9.729, 6.069, 9.969], [6.927, 8.727, 9.772], [4.563, 2.6, 8.136], [2.486, 8.335, 11.411], [2.682, 3.432, 10.215], [7.399, 4.902, 10.463], [5.439, 8.671, 7.63], [9.89, 9.272, 11.108], [3.94, 5.146, 5.108], [1.858, 6.798, 5.518], [2.455, 4.888, 9.505], [4.308, 0.776, 5.807], [5.988, 5.495, 10.97], [0.892, 8.727, 11.612], [6.03, 9.64, 8.78], [7.02, 7.79, 5.724], [5.953, 9.559, 12.035], [4.778, 1.51, 11.923], [7.302, 1.797, 8.193], [9.846, 8.718, 9.572], [4.41, 7.724, 5.362], [0.564, 7.515, 6.194], [6.972, 8.445, 11.379], [9.622, 7.086, 5.566], [4.414, 2.258, 5.058], [4.413, 3.058, 12.352], [9.736, 0.424, 11.204], [1.221, 1.483, 8.68], [6.127, 2.892, 8.233], [3.434, 6.524, 5.844], [5.419, 4.289, 11.951], [3.928, 3.719, 7.181], [5.436, 10.142, 5.45], [4.317, 1.161, 7.398], [8.194, 6.815, 6.318], [3.628, 3.622, 5.592], [8.135, 2.38, 6.909], [1.027, 4.324, 18.129], [0.884, 2.815, 6.176], [3.536, 6.479, 7.454], [10.13, 1.382, 8.88], [1.424, 10.497, 6.255], [8.848, 4.271, 8.422], [2.868, 0.084, 5.519], [5.616, 8.594, 6.013], [8.804, 10.464, 14.974], [0.703, 9.109, 5.937], [6.374, 6.939, 11.672], [2.96, 3.549, 11.799], [4.996, 10.439, 9.747], [10.112, 3.799, 6.088], [4.036, 2.788, 9.614], [3.426, 6.189, 9.121], [1.507, 2.741, 7.692], [4.902, 5.82, 9.769], [8.545, 8.638, 11.825], [4.766, 10.472, 11.36], [2.829, 7.467, 10.042], [5.151, 7.092, 18.932], [2.454, 1.787, 15.38], [10.096, 0.702, 23.412], [8.348, 10.086, 23.126], [2.998, 4.112, 15.788], [6.596, 9.764, 24.937], [8.347, 7.362, 22.933], [8.344, 2.112, 22.926], [4.884, 2.324, 20.728], [6.327, 0.778, 21.263], [2.817, 1.148, 18.082], [4.845, 8.616, 24.514], [9.75, 6.0, 21.169], [10.433, 1.04, 21.062], [1.345, 8.618, 24.518], [1.344, 4.839, 23.128], [1.378, 9.424, 19.344], [4.845, 10.086, 23.123], [8.345, 3.363, 24.512], [3.482, 0.944, 20.798], [8.346, 4.837, 23.126], [3.225, 5.678, 17.765], [6.453, 2.891, 17.256], [3.097, 2.071, 24.882], [3.1, 7.322, 24.89], [8.703, 8.299, 18.809], [6.596, 5.951, 23.417], [3.36, 8.678, 20.723], [5.082, 6.462, 17.092], [7.88, 3.502, 15.55], [4.843, 4.838, 23.127], [6.592, 7.323, 24.885], [6.594, 2.071, 24.88], [1.089, 6.367, 19.564], [9.688, 3.347, 20.294], [4.842, 7.363, 22.93], [1.63, 3.087, 20.392], [4.843, 2.112, 22.926], [10.092, 2.07, 24.885], [1.345, 10.087, 23.125], [3.095, 0.702, 23.411], [1.342, 7.365, 22.936], [6.6, 6.274, 21.347], [8.318, 7.364, 20.864], [8.347, 8.615, 24.516], [1.561, 5.396, 16.447], [3.094, 9.764, 24.938], [1.342, 2.114, 22.928], [4.844, 3.363, 24.512], [10.097, 9.762, 24.941], [10.093, 7.32, 24.894], [1.447, 7.859, 20.818], [10.095, 5.953, 23.42], [9.903, 5.068, 19.225], [1.344, 3.365, 24.514], [6.597, 0.7, 23.41], [3.094, 5.953, 23.419], [9.934, 10.108, 19.436], [10.011, 8.707, 20.968], [3.072, 6.21, 21.174], [5.881, 4.765, 17.155], [1.27, 1.212, 16.976], [2.587, 4.865, 19.528], [4.88, 7.252, 20.82], [6.594, 4.511, 24.94], [4.204, 4.061, 20.253], [9.616, 6.401, 17.406], [0.272, 1.584, 18.84], [4.25, 2.967, 13.967], [10.095, 4.51, 24.942], [3.379, 10.146, 19.245], [3.093, 4.511, 24.942], [2.317, 8.656, 16.38], [8.826, 0.614, 16.275], [7.159, 7.256, 17.016], [3.614, 2.792, 15.372], [1.961, 6.146, 14.471], [3.13, 7.406, 12.682], [9.57, 3.312, 10.737], [3.517, 8.812, 17.305], [5.97, 2.403, 19.072], [9.841, 2.039, 16.154], [6.611, 10.221, 20.171], [2.761, 8.535, 14.843], [5.464, 10.166, 19.167], [8.343, 7.059, 17.927], [8.853, 3.775, 17.747], [7.562, 1.145, 16.918], [9.747, 10.441, 17.347], [4.378, 6.706, 14.948], [10.355, 4.389, 15.713], [1.462, 9.895, 16.301], [7.964, 0.102, 19.627], [6.636, 8.815, 20.848], [1.485, 7.438, 16.705], [8.022, 6.066, 19.15], [0.321, 2.322, 20.238], [9.202, 3.556, 16.254], [4.774, 2.335, 16.251], [3.098, 7.1, 14.213]]}, "structure_after_r2SCAN": {"cell_angstrom": [10.5, 10.5, 30.0], "elements": "O Si O O O O Si O O O Si O O Si O O Si Si Si O O Si O O O Si Si O Si O O O Si O O Si Si O O Si O Si O Si O O O O Si Si O O Si O O Si O O Si O O O O O O O Si O O O Si O O O Hf O O O O O Hf O O Hf O O Hf O O O Hf O O O Hf O O O Hf O Hf O O O O O O O O O O O Hf O O Hf Hf Hf O O Hf O O Hf Hf Hf Hf Hf Hf Hf O O O Hf Hf Hf O O O O O O Hf O P P O P O O O O O O P O O P O O O O O O O O O O P P O P", "tags": "0100100010110011011101001011001101001001100010000001001000010111011011111122122211121122122121122121112221121222221121222221212221111111211112121111111111111111111111111111", "positions_angstrom": [[7.891, 5.193, 6.197], [9.347, 1.751, 10.256], [6.822, 0.282, 7.927], [1.609, 0.13, 7.877], [1.712, 2.12, 10.083], [0.536, 1.276, 5.756], [8.693, 3.921, 6.861], [8.406, 7.182, 7.898], [3.271, 9.808, 11.434], [0.491, 7.145, 7.79], [8.896, 4.66, 9.969], [7.821, 1.743, 9.736], [2.058, 3.404, 5.247], [9.74, 7.282, 8.837], [9.736, 6.079, 9.966], [6.901, 8.72, 9.78], [4.563, 2.6, 8.136], [2.439, 8.426, 11.255], [2.664, 3.46, 10.188], [7.386, 4.948, 10.434], [5.439, 8.671, 7.63], [9.842, 9.301, 11.072], [3.94, 5.146, 5.108], [1.858, 6.798, 5.518], [2.44, 4.921, 9.486], [4.308, 0.776, 5.807], [5.975, 5.532, 10.961], [0.858, 8.781, 11.528], [6.03, 9.64, 8.78], [7.02, 7.79, 5.724], [5.905, 9.585, 12.023], [4.743, 1.547, 11.927], [7.302, 1.797, 8.193], [9.792, 8.737, 9.54], [4.41, 7.724, 5.362], [0.564, 7.515, 6.194], [6.936, 8.467, 11.393], [9.622, 7.086, 5.566], [4.414, 2.258, 5.058], [4.382, 3.108, 12.324], [9.707, 0.445, 11.19], [1.221, 1.483, 8.68], [6.127, 2.892, 8.233], [3.434, 6.524, 5.844], [5.405, 4.314, 11.912], [3.928, 3.719, 7.181], [5.436, 10.142, 5.45], [4.317, 1.161, 7.398], [8.194, 6.815, 6.318], [3.628, 3.622, 5.592], [8.135, 2.38, 6.909], [0.597, 4.62, 17.799], [0.884, 2.815, 6.176], [3.536, 6.479, 7.454], [10.128, 1.395, 8.879], [1.424, 10.497, 6.255], [8.848, 4.271, 8.422], [2.868, 0.084, 5.519], [5.616, 8.594, 6.013], [8.362, 10.757, 14.596], [0.703, 9.109, 5.937], [6.356, 6.961, 11.688], [2.933, 3.593, 11.764], [5.017, 10.484, 9.731], [10.112, 3.799, 6.088], [4.024, 2.812, 9.604], [3.41, 6.22, 9.102], [1.507, 2.741, 7.692], [4.876, 5.877, 9.777], [8.516, 8.664, 11.815], [4.744, 10.52, 11.336], [2.787, 7.553, 9.902], [4.744, 7.453, 18.624], [2.182, 1.98, 15.093], [9.666, 1.049, 23.079], [7.918, 10.433, 22.792], [2.642, 4.304, 15.523], [6.166, 10.111, 24.604], [7.917, 7.709, 22.6], [7.914, 2.46, 22.592], [4.504, 2.658, 20.431], [5.916, 1.076, 20.938], [2.334, 1.395, 17.748], [4.415, 8.964, 24.181], [9.298, 6.304, 20.82], [10.002, 1.34, 20.702], [0.915, 8.965, 24.185], [0.914, 5.187, 22.794], [0.955, 9.689, 18.984], [4.415, 10.434, 22.789], [7.915, 3.71, 24.178], [3.1, 1.282, 20.42], [7.916, 5.184, 22.792], [2.832, 5.942, 17.463], [6.174, 3.2, 17.053], [2.666, 2.418, 24.548], [2.67, 7.669, 24.557], [8.318, 8.589, 18.451], [6.165, 6.298, 23.083], [2.926, 9.004, 20.412], [4.728, 6.728, 16.828], [7.496, 3.786, 15.137], [4.413, 5.186, 22.793], [6.162, 7.67, 24.552], [6.164, 2.418, 24.546], [0.652, 6.646, 19.247], [9.232, 3.622, 19.902], [4.412, 7.711, 22.597], [1.17, 3.38, 20.033], [4.413, 2.46, 22.592], [9.662, 2.417, 24.551], [0.915, 10.435, 22.792], [2.665, 1.049, 23.077], [0.912, 7.713, 22.602], [6.172, 6.605, 21.014], [7.881, 7.677, 20.524], [7.917, 8.963, 24.183], [1.203, 5.628, 16.134], [2.664, 10.111, 24.605], [0.912, 2.462, 22.595], [4.414, 3.71, 24.178], [9.667, 10.11, 24.608], [9.663, 7.668, 24.56], [1.012, 8.163, 20.477], [9.665, 6.3, 23.086], [9.464, 5.365, 18.888], [0.914, 3.713, 24.18], [6.167, 1.047, 23.077], [2.664, 6.301, 23.085], [9.517, 10.392, 19.079], [9.59, 9.018, 20.629], [2.642, 6.524, 20.829], [5.55, 5.05, 16.922], [0.853, 1.434, 16.581], [2.154, 5.149, 19.216], [4.447, 7.572, 20.504], [6.164, 4.859, 24.606], [3.778, 4.36, 19.921], [9.189, 6.669, 17.05], [-0.167, 1.861, 18.462], [4.173, 3.112, 13.928], [9.664, 4.858, 24.608], [2.962, 10.438, 18.916], [2.663, 4.859, 24.608], [1.945, 8.89, 16.034], [8.423, 0.892, 15.904], [6.757, 7.564, 16.671], [3.333, 2.987, 15.231], [1.686, 6.322, 14.163], [3.069, 7.464, 12.466], [9.56, 3.335, 10.731], [3.112, 9.076, 16.985], [5.731, 2.793, 18.871], [9.44, 2.305, 15.771], [6.192, 10.54, 19.829], [2.472, 8.707, 14.522], [5.049, 10.522, 18.818], [7.938, 7.352, 17.577], [8.421, 4.031, 17.355], [7.179, 1.418, 16.583], [9.363, 10.698, 16.948], [4.094, 6.875, 14.76], [9.98, 4.651, 15.36], [1.082, 10.118, 15.88], [7.552, 0.396, 19.279], [6.208, 9.13, 20.491], [1.105, 7.673, 16.345], [7.589, 6.373, 18.799], [-0.128, 2.604, 19.856], [8.803, 3.828, 15.858], [4.384, 2.586, 16.253], [2.849, 7.252, 13.98]]}, "run_times": ["melt and quench of 2 cells with the learned potential PET-MAD, 64 runs (172 atoms): 2,562 to 6,478 s each on 4 vCPUs (AMD EPYC, Intel Xeon).", "r²SCAN relaxation, 127 runs (172 atoms): 106 to 929 s each on 16 vCPUs (AMD EPYC, Intel Xeon).", "HSE06 single point, 4 runs (172 atoms): 365 to 768 s each on 16 vCPUs (AMD EPYC, Intel Xeon)."]}